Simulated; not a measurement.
{"formula": "MnPtCuGa", "space_group": "F-43m", "property": "Bader charges", "method": {"name": "r²SCAN, with Bader's analysis of the density", "program": "our DFT code", "known_error": "In our tests on over 100 crystals, our DFT code's and VASP's mean charges of an element differed by 0.01 e in the median, and by about 0.3 e at most, in perchlorates, where our DFT code's match a calculation with all the electrons."}, "notes": ["A Bader charge is not an oxidation state: in a salt it's usually smaller, and in an alloy it also counts how the atoms share the space.", "Our own script averages the atoms' charges, and gives any maximum of the density on a bond between two like atoms of a non-metal or metalloid to those atoms.", "Electrons between the atoms, as in an electride, count as an atom's unless the density has a maximum there.", "The values leave out spin–orbit coupling.", "The remaining notes are on the crystal's structure and ground state.", "r²SCAN can give a metal moments that are too large, or that the real one lacks, and can choose the wrong order."], "values": {"mean_charges_e": {"Mn": 0.88, "Pt": -1.34, "Cu": -0.03, "Ga": 0.5}, "mean_basin_volumes_Å3": {"Mn": 10.6, "Pt": 20.7, "Cu": 12.4, "Ga": 12.3}}, "structure": {"cell": {"a": 6.071}, "sites": [["Mn", "4a", 0, 0, 0], ["Pt", "4c", 0.25, 0.25, 0.25], ["Cu", "4d", 0.75, 0.75, 0.75], ["Ga", "4b", 0.5, 0.5, 0.5]], "relaxed_in": "r²SCAN", "starting_structure": "a calculated one from the Open Quantum Materials Database"}, "ground_state": {"method": "r²SCAN", "program": "our DFT code", "energy_above_hull_meV_per_atom": 54, "magnetic_order": "ferromagnetic"}, "run_times": {"this_property": ["Our DFT code, r²SCAN single point with Bader charges (4 atoms, 16×16×16 k-mesh, spin-polarised): 49 s on 4 vCPUs (AMD EPYC)."]}}